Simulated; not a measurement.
{"molecule": "Hf(OH)2", "what": "How dihydroxohafnium ionises, takes up an electron and breaks into ions, in the gas", "formula": "H2HfO2", "ligands": {"OH": "hydroxo"}, "about": "Each species is calculated as one molecule in vacuum, in its lowest form found. Molecules are chosen to fill series, and some have never been made.", "series": ["The ions of M(OH)2, in the gas", "The ions of Hf(OH)X, in the gas", "The ions of HfX2, in the gas", "The ions of HfCpₙ(OH)2, in the gas", "The ions of HfCp₂₋ₙ(OH)ₙ, in the gas", "The ions of HfFₙ(OH)2, in the gas", "The ions of HfF₂₋ₙ(OH)ₙ, in the gas", "The ions of HfClₙ(OH)2, in the gas", "The ions of HfCl₂₋ₙ(OH)ₙ, in the gas", "The ions of Hf(NMe2)ₙ(OH)2, in the gas", "The ions of Hf(NMe2)₂₋ₙ(OH)ₙ, in the gas", "The ions of Hf(OH)ₙ, in the gas", "Ions by the loss of OH from M(OH)2, in the gas", "Ions by the loss of OH from Hf(OH)X, in the gas", "Ions by the loss of X from Hf(OH)X, in the gas", "Ions by the loss of X from HfX2, in the gas", "Ions by the loss of OH from HfCpₙ(OH)2, in the gas", "Ions by the loss of OH from HfFₙ(OH)2, in the gas", "Ions by the loss of OH from HfClₙ(OH)2, in the gas", "Ions by the loss of OH from Hf(NMe2)ₙ(OH)2, in the gas", "Ions by the loss of OH from Hf(OH)ₙ, in the gas"], "method": {"program": "PySCF 2.15.1, with density fitting. Our own code converges most of its orbitals, by direct minimisation, moves the atoms, and does some of its sums in a faster order.", "structures": "Relaxed in ωB97X-D3(BJ) and def2-TZVP (def2-SVP on C and H past 12 atoms), with core potentials beyond Kr, and with diffuse s and p functions for an anion. Differences of its forces gave the harmonic vibrations. Hirshfeld's charges and spins rest on spherical, spin-restricted Hartree–Fock atoms in their ground configurations, with fractional fillings.", "search": "A neutral's shapes, conformers and spins were searched with the learned potential OrbMol-v2, and then with DFT. Each ion was relaxed in its likely spins, first in def2-SVP, from the neutral's structure, from forms that the potential proposed and, with up to 8 atoms, from stretched and bent ones. It's the lowest form that any start reached, even if its bonds changed. Other isomers weren't searched for, and may lie lower.", "energies": "Differences of single points on those structures, with all electrons and scalar relativity (X2C), in x2c-TZVPPall with diffuse s, p and d functions (on H, x2c-TZVPall with a diffuse s). Each electronic state is the lowest found in ωB97X-D3(BJ), and the other methods start from it. Open shells are unrestricted, and so is a singlet where that was found to lower it. The main method is ωB97M-V, whose VV10 term is added after convergence, and B2GP-PLYP is a double hybrid. Each species has the spin that is lowest in ωB97M-V, unless all three other functionals put another lower. PBE0, and r²SCAN more so, tend to spread a hole or an extra electron too widely, which makes such ions too stable. An anion counts only if it holds its electron, in ωB97M-V and at its own structure, since the energy of one that doesn't depends on the basis.", "CCSD(T)": "On BHandHLYP's determinant of the same state, in x2c-QZVPPall with diffuse s to f functions (on H, x2c-TZVPPall with diffuse s and p). The empty orbitals are cut to the natural ones with fillings over about 10⁻⁴, and MP2 adds the rest. The valence is correlated, with the outer core of groups 1 to 12 and the filled d shell of groups 13 and 14. It isn't extrapolated to a complete basis.", "shared_terms": "Every method's value includes the same spin–orbit shift, from two-component X2C with Boettger's screening, in a split-valence basis, with 30% exact and 70% non-collinear Slater exchange, whose spin part is scaled where a transition metal's spin would otherwise change. In tests that scaling itself lowered a state by up to 0.14 eV (2% of an ionisation energy), and which states had it isn't recorded. The shift can also miss much of a degenerate level's lowering, which matters most in small radicals of heavy metals. Adiabatic values and thresholds are for 0 K, with the same unscaled zero-point energies. Vertical ones have none. An affinity is positive where the anion lies below the neutral.", "neutrals_whose_search_was_refined_in_PBE0-D3(BJ)_in_dft": ["Hf(OH)2", "Hf(OH)", "OH"]}, "checks_against_measurements": ["On 24 measured vertical ionisation energies of transition metals' compounds (d⁰ and d¹⁰ halides and oxides, metallocenes and two carbonyls), ωB97M-V is off by a mean of 0.22 eV (2.3%), which passes the limit of 5% that was set beforehand, as do its trends. It had no case like this one, so this counts as unchecked.", "On 23 measured adiabatic ionisation energies of transition metals' compounds (small oxides, carbonyls, Cp compounds and three monofluorides), ωB97M-V is off by a mean of 0.22 eV (2.9%), which passes the limit of 5% that was set beforehand, as do its trends. It had no case like this one, so this counts as unchecked.", "On 36 measured adiabatic electron affinities of transition metals' compounds (mostly oxides and carbonyls, with only two halides), ωB97M-V is off by a mean of 0.20 eV (9.8%), which passes the limit of 12% that was set beforehand, as do its trends. It had no case like this one, so this counts as unchecked.", "On 14 measured vertical detachment energies (two thirds of them of metal halides' closed-shell anions), ωB97M-V is off by a mean of 0.13 eV (2.7%), but that is too few to judge. It gave no value for 1 more. Its mean signed error is -2.0%, and its largest is 0.22 eV. Its differences between related molecules are 17% off, and 5 of the 5 that are clearly not zero have the right sign. The other methods' mean errors are PBE0-D3(BJ) 11.1% on 14, r²SCAN-D4 15.0% on 14, B2GP-PLYP-D3(BJ) 5.4% on 14, CCSD(T) 1.2% on 14.", "On 16 measured thresholds of dissociative ionisation (of halomethanes, three hydrides and three carbonyls), ωB97M-V is off by a mean of 0.25 eV (2.1%), which passes the limit of 3% that was set beforehand, as do its trends. It had no case like this one, so this counts as unchecked.", "Vertical affinities and the other thresholds have no check of their own."], "check_of_the_search": "120 of these molecules, of up to 25 atoms, were drawn at random and calculated again from other starts, with twice the search. Of 63 main-group ones, 59 kept their ionisation energies and adiabatic affinity within 0.05 eV (about 0.5% of an ionisation energy), and in 1 a value changed by over 0.2 eV or only one search found the ion. Of 57 with a transition metal, 54 kept their ionisation energies and adiabatic affinity within 0.05 eV (about 0.5% of an ionisation energy), and in none a value changed by over 0.2 eV or only one search found the ion.", "check_in_a_second_code": "Psi4 1.11 repeated ωB97M-V's single points for 56 small molecules drawn at random, from its own first guess and with no search for the electronic state. Of 99 adiabatic ionisation energies and affinities, 88 agree within 0.02 eV (about 0.2% of an ionisation energy, or 1% of an affinity), and 9 differ by over 0.1 eV. In 8 of those Psi4's total energies are the higher, as they would be if it stopped in a higher state. The median difference is 0.3 meV. ", "doubts": ["Some of these results are doubtful; see the notes after them."], "ionisation": {"vertical_ionisation_energy": {"eV": {"ωB97M-V": 7.08, "PBE0-D3(BJ)": 6.85, "r²SCAN-D4": 6.65, "B2GP-PLYP-D3(BJ)": 6.93, "CCSD(T)": 7.08}, "agreement": "They agree on its sign, and span 0.43 eV (6% of ωB97M-V's).", "of_which_eV": {"spin–orbit": 0.0}}, "adiabatic_ionisation_energy": {"eV": {"ωB97M-V": 6.66, "PBE0-D3(BJ)": 6.37, "r²SCAN-D4": 6.1, "B2GP-PLYP-D3(BJ)": 6.55, "CCSD(T)": 6.73}, "agreement": "They agree on its sign, and span 0.63 eV (9% of ωB97M-V's).", "of_which_eV": {"zero-point": 0.02, "spin–orbit": -0.04}}, "the_ion's_relaxation_from_the_neutral's_structure_in_ωB97M-V_eV": -0.4, "the_orbital_that_is_emptied_in_ωB97M-V": {"percent_on": {"Hf 6s": 70, "Hf 5d": 25, "beyond the free atoms' filled and partly filled shells": 4}, "rms_radius_Å": 1.8, "without_that_electron_it_is_a": "doublet"}}, "attachment": {"adiabatic_electron_affinity": {"eV": {"ωB97M-V": 0.1, "PBE0-D3(BJ)": 0.25, "r²SCAN-D4": 0.48, "B2GP-PLYP-D3(BJ)": 0.15, "CCSD(T)": 0.15}, "agreement": "They agree on its sign, and span 0.38 eV (380% of ωB97M-V's).", "of_which_eV": {"zero-point": 0.06, "spin–orbit": 0.08}}, "anion's_vertical_detachment_energy": {"eV": {"ωB97M-V": 0.27, "PBE0-D3(BJ)": 0.5, "r²SCAN-D4": 0.76, "B2GP-PLYP-D3(BJ)": 0.32, "CCSD(T)": 0.31}, "agreement": "They agree on its sign, and span 0.49 eV (181% of ωB97M-V's).", "of_which_eV": {"spin–orbit": 0.12}}, "the_extra_electron's_orbital_in_the_relaxed_anion_in_ωB97M-V": {"percent_on": {"Hf 5d": 96}, "rms_radius_Å": 1.6, "without_that_electron_it_is_a": "singlet"}, "notes": ["At the neutral's structure, Hf(OH)2⁻ isn't bound in these calculations, so no vertical affinity is given."]}, "breaking": {"a_threshold_is": "The least energy that an electron has to bring, for two parts at rest in their lowest forms. An ion can appear later than that, since no barrier or rate of breaking is calculated, and attachment happens only at the molecule's resonances, which aren't calculated either. A negative threshold means that the step gives out energy. To break a bond into neutrals or an ion pair, an electron usually has to excite the molecule first, which can take several eV more than the energy given. Only the breaks that are listed were calculated, and another, such as one within a ligand or the loss of H2 or HX, may need less.", "breaks": [{"parts": [{"species": "Hf(OH)", "name": "hydroxohafnium", "spins": {"Hf(OH)": "doublet", "Hf(OH)⁺": "singlet", "Hf(OH)⁻": "triplet"}, "in_ωB97M-V_eV": {"adiabatic ionisation energy": 6.42, "adiabatic electron affinity": -0.16}}, {"species": "OH", "name": "hydroxyl radical", "spins": {"OH": "doublet", "OH⁺": "triplet", "OH⁻": "singlet"}, "in_ωB97M-V_eV": {"adiabatic ionisation energy": 12.98, "adiabatic electron affinity": 1.7}}], "thresholds": [{"bond dissociation energy at 0 K": "Hf(OH)2 → Hf(OH) + OH", "eV": {"ωB97M-V": 5.61, "PBE0-D3(BJ)": 5.46, "r²SCAN-D4": 5.36, "B2GP-PLYP-D3(BJ)": 5.68, "CCSD(T)": 5.67}, "agreement": "They agree on its sign, and span 0.32 eV (6% of ωB97M-V's).", "of_which_eV": {"zero-point": -0.14, "spin–orbit": -0.15}}, {"dissociative ionisation": "e⁻ + Hf(OH)2 → Hf(OH)⁺ + OH + 2 e⁻", "eV": {"ωB97M-V": 12.03, "PBE0-D3(BJ)": 11.88, "r²SCAN-D4": 11.74, "B2GP-PLYP-D3(BJ)": 12.12, "CCSD(T)": 12.17}, "agreement": "They agree on its sign, and span 0.43 eV (4% of ωB97M-V's).", "of_which_eV": {"zero-point": -0.11, "spin–orbit": -0.07}, "dissociation_energy_of_Hf(OH)2⁺_into_these_in_ωB97M-V_eV": 5.37}, {"dissociative ionisation": "e⁻ + Hf(OH)2 → Hf(OH) + OH⁺ + 2 e⁻", "eV": {"ωB97M-V": 18.58, "PBE0-D3(BJ)": 18.41, "r²SCAN-D4": 18.35, "B2GP-PLYP-D3(BJ)": 18.61, "CCSD(T)": 18.6}, "agreement": "They agree on its sign, and span 0.26 eV (1% of ωB97M-V's).", "of_which_eV": {"zero-point": -0.18, "spin–orbit": -0.15}, "dissociation_energy_of_Hf(OH)2⁺_into_these_in_ωB97M-V_eV": 11.92}, {"dissociative attachment": "e⁻ + Hf(OH)2 → Hf(OH)⁻ + OH", "eV": {"ωB97M-V": 5.77, "PBE0-D3(BJ)": 5.37, "r²SCAN-D4": 5.17, "B2GP-PLYP-D3(BJ)": 5.8, "CCSD(T)": 5.72}, "agreement": "They agree on its sign, and span 0.63 eV (11% of ωB97M-V's).", "of_which_eV": {"zero-point": -0.17, "spin–orbit": -0.06}, "dissociation_energy_of_Hf(OH)2⁻_into_these_in_ωB97M-V_eV": 5.87}, {"dissociative attachment": "e⁻ + Hf(OH)2 → Hf(OH) + OH⁻", "eV": {"ωB97M-V": 3.9, "PBE0-D3(BJ)": 3.88, "r²SCAN-D4": 3.75, "B2GP-PLYP-D3(BJ)": 3.94, "CCSD(T)": 3.89}, "agreement": "They agree on its sign, and span 0.19 eV (5% of ωB97M-V's).", "of_which_eV": {"zero-point": -0.14, "spin–orbit": -0.15}, "dissociation_energy_of_Hf(OH)2⁻_into_these_in_ωB97M-V_eV": 4.01}, {"ion pair": "e⁻ + Hf(OH)2 → Hf(OH)⁺ + OH⁻ + e⁻", "eV": {"ωB97M-V": 10.32, "PBE0-D3(BJ)": 10.31, "r²SCAN-D4": 10.12, "B2GP-PLYP-D3(BJ)": 10.38, "CCSD(T)": 10.39}, "agreement": "They agree on its sign, and span 0.27 eV (3% of ωB97M-V's).", "of_which_eV": {"zero-point": -0.11, "spin–orbit": -0.07}}]}], "notes": ["In ωB97M-V the lowest dissociative ionisation here is e⁻ + Hf(OH)2 → Hf(OH)⁺ + OH + 2 e⁻, at 12.03 eV. It's the lowest in the other methods too.", "In ωB97M-V the lowest dissociative attachment here is e⁻ + Hf(OH)2 → Hf(OH) + OH⁻, at 3.90 eV. It's the lowest in the other methods too."]}, "structures": [{"species": "Hf(OH)2", "spin": "singlet", "in_ωB97X-D3(BJ)": {"parts": [{"part": "Hf", "count": 1, "Hirshfeld_charge_e": 0.42}, {"part": "OH", "count": 2, "distances_Å": {"Hf–O": 1.913}, "Hirshfeld_charge_e": -0.21}], "angles_degrees": {"O–Hf–O": [146]}, "zero_point_energy_eV": 0.693, "harmonic_wavenumbers_cm⁻¹": "75 394 410 436 442 679 718 4009 4011", "atoms_Å": "Hf 0.000 0.000 0.000; O -0.858 -1.548 -0.725; H -0.968 -2.445 -1.028; O 1.621 0.742 0.695; H 2.531 0.786 0.973"}}, {"species": "Hf(OH)2⁺", "spin": "doublet", "⟨S²⟩_in_ωB97M-V": 0.75, "starts_relaxed": {"by the learned potential": 22, "by DFT": 5}, "in_ωB97X-D3(BJ)": {"parts": [{"part": "Hf", "count": 1, "Hirshfeld_charge_e": 1.16, "Hirshfeld_spin": 0.97}, {"part": "OH", "count": 2, "distances_Å": {"Hf–O": 1.851}, "Hirshfeld_charge_e": -0.08, "Hirshfeld_spin": 0.01}], "angles_degrees": {"O–Hf–O": [115]}, "zero_point_energy_eV": 0.711, "harmonic_wavenumbers_cm⁻¹": "163 423 473 484 510 778 814 3907 3916", "atoms_Å": "Hf 0.000 0.000 0.000; O -0.397 -1.724 -0.546; H -0.329 -2.661 -0.744; O 1.719 0.230 0.648; H 2.626 0.070 0.920"}}, {"species": "Hf(OH)2⁻", "spin": "doublet", "⟨S²⟩_in_ωB97M-V": 0.76, "spins_relaxed": ["doublet", "quartet"], "starts_relaxed": {"by the learned potential": 44, "by DFT": 9}, "in_ωB97X-D3(BJ)": {"parts": [{"part": "Hf", "count": 1, "Hirshfeld_charge_e": -0.33, "Hirshfeld_spin": 0.99}, {"part": "OH", "count": 2, "distances_Å": {"Hf–O": 1.986}, "Hirshfeld_charge_e": -0.34, "Hirshfeld_spin": 0.0}], "angles_degrees": {"O–Hf–O": [178]}, "zero_point_energy_eV": 0.629, "harmonic_wavenumbers_cm⁻¹": "33i 180 192 242 252 562 605 4052 4054", "atoms_Å": "Hf 0.000 0.000 0.000; O -1.408 -1.171 -0.770; H -2.094 -1.695 -1.166; O 1.389 1.226 0.716; H 2.036 1.855 1.013"}}], "notes_on_the_results": {"doubts": ["In ωB97M-V, Hf(OH)⁺ is a mixture of spins (⟨S²⟩ is 0.22, against 0.00 for a pure singlet), and no energy is corrected for that.", "In ωB97M-V, Hf(OH)⁻ slid away from the electronic state that it started in."]}, "run_times": ["ωB97X-D3(BJ) relaxations of a neutral species, with its vibrations, and its single points in four functionals and with spin–orbit coupling, and its ions at that structure, its Hartree–Fock orbitals and its dipole in small fields, in PySCF, 3 runs (2 to 5 atoms): 21 to 342 s each on 4 vCPUs (AMD EPYC, Intel Xeon).", "CCSD(T) in a quadruple-zeta basis, in PySCF, 3 runs (5 atoms): 121 to 476 s each on 8 vCPUs (AMD EPYC).", "search over the ions' shapes, conformers and spins, with the learned potential OrbMol-v2, 2 runs (3 to 5 atoms): 22 to 43 s each on 4 vCPUs (AMD EPYC).", "ωB97X-D3(BJ) relaxations of a cation, with its vibrations, and its single points in four functionals and with spin–orbit coupling, in PySCF, 3 runs (2 to 5 atoms): 16 to 284 s each on 4 vCPUs (AMD EPYC).", "ωB97X-D3(BJ) relaxations of an anion, with its vibrations, and its single points in four functionals and with spin–orbit coupling, in PySCF, 3 runs (2 to 5 atoms): 16 to 600 s each on 4 vCPUs (AMD EPYC).", "CCSD(T) in a quadruple-zeta basis, in PySCF, 6 runs (2 to 3 atoms): 8 to 179 s each on 4 vCPUs (AMD EPYC)."]}